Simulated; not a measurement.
{"formula": "AgAl6", "space_group": "R-3", "property": "plasma frequency and Fermi velocity", "method": {"name": "r²SCAN", "program": "The DFT code and BoltzTraP2 26.3.1", "known_error": "In our tests on 28 metals, its plasma frequencies missed the measured ones by 13% in the median and were mostly too high, most of all in the magnets Fe and FeSn, at 1.7 and 2.6 times the measured."}, "notes": ["BoltzTraP2 interpolated the bands from 6793 irreducible k-points. The sums over the Fermi surface are at 300 K, without spin–orbit coupling. The plasma frequency is Drude's, unscreened. All electrons are taken to have one mean free path λ, which isn't calculated. Correlations that make electrons heavier are left out."], "caution": "The crystal's structure or ground state is in some doubt; see the notes after the results.", "structure": {"cell": {"a": 7.516, "c": 6.97}, "sites": [["Ag", "3a", 0, 0, 0], ["Al", "18f", 0.0485, 0.2377, 0.6643]], "relaxed_in": "r²SCAN", "starting_structure": "a calculated one from the Alexandria database"}, "values": {"plasma_frequency_eV": 8.77, "rms_fermi_velocity_1e5_m_per_s": 11.8, "resistivity_times_mean_free_path_1e-16_ohm_m2": 8.11, "lowest_plasma_frequency_eV": 8.71, "highest_plasma_frequency_eV": 8.88, "resistivity_times_mean_free_path_along_best_axis_1e-16_ohm_m2": 7.85, "resistivity_times_mean_free_path_along_worst_axis_1e-16_ohm_m2": 8.25}, "ground_state": {"method": "r²SCAN", "program": "dft", "energy_above_hull_meV_per_atom": 45, "magnetic_order": "none"}, "notes_on_the_results": {"notes": ["The plasma frequency is 8.71 eV in the ab plane and 8.88 along c, with a root mean square of 8.77. On their own k-mesh, these sums have 0.34 states per eV and atom at the Fermi level.", "The resistivity times λ is 8.25 × 10⁻¹⁶ Ω m² in the ab plane and 7.85 along c, with a harmonic mean of 8.11.", "The remaining notes are on the crystal's structure and ground state.", "Another structure of this formula, one from Alexandria in space group R-3m, lies 33 meV per atom below the crystal."]}, "run_times": {"this_property": ["r²SCAN single point with band energies (7 atoms, 432 k-points, bands at 138 k-points): 22 s on 4 vCPUs (Intel Xeon).", "r²SCAN single point with band energies, 11 runs (7 atoms, 432 k-points): from 4 s (bands at 320 k-points) to 20 s (bands at 2,264 k-points) on 16 vCPUs, summing to 86 s.", "BoltzTraP2, band interpolation and Boltzmann transport, 4 runs (7 atoms, 6 bands): from 12 s (138 irreducible k-points) to 44 s (2,446 irreducible k-points) on 4 vCPUs (Intel Xeon), summing to 86 s.", "BoltzTraP2, band interpolation and Boltzmann transport (7 atoms, 6 bands, 6,793 irreducible k-points): 2.1 min on 32 vCPUs (AMD EPYC).", "Together these used 98 vCPU-minutes."]}}